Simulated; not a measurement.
{"formula": "PdSn4As2", "space_group": "C2/m", "property": "band gap", "method": {"name": "HSE06, without phonons or spin–orbit coupling, but for the values that name the coupling", "program": "dft", "known_error": "In our tests HSE06 closed several narrow gaps, of up to 0.3 eV, and an optical one of 0.75 eV. A zero can also be false where the real crystal has a lower symmetry."}, "values": {"band_gap_eV": 0.0, "band_gap_with_spin_orbit_eV": 0.0}, "structure": {"cell": {"a": 12.456, "b": 3.957, "c": 7.568, "beta": 109.31}, "sites": [["Pd", "2a", 0, 0, 0], ["Sn", "4i", 0.1225, 0, 0.3535], ["Sn", "4i", 0.3574, 0, 0.0482], ["As", "4i", 0.3493, 0, 0.4022]], "relaxed_in": "r²SCAN+rVV10", "starting_structure": "a calculated one from the Alexandria database"}, "ground_state": {"method": "r²SCAN+rVV10", "program": "dft", "energy_above_hull_meV_per_atom": 70, "band_gap_eV": 0.0, "band_gap_with_spin_orbit_eV": 0.0, "magnetic_order": "none"}, "notes_on_the_results": {"notes": ["When HSE06 is made self-consistent with spin–orbit coupling, there is still no gap.", "The remaining notes are on the crystal's structure and ground state.", "The crystal's relaxation began in space group P-1 with 7 atoms in the primitive cell, and ended within 0.03 Å of the higher symmetry of space group C2/m."]}, "run_times": {"this_property": ["HSE06 single point with band energies (7 atoms, 96 k-points, bands at 7 k-points): 27 s on 16 vCPUs (AMD EPYC).", "r²SCAN+SOC single point with band energies (7 atoms, 180 k-points, with a search for the band edges over many further k-points): 26 s on 16 vCPUs (AMD EPYC).", "HSE06+SOC single point with band energies (7 atoms, 96 k-points, bands at 4 k-points): 4.3 min on 16 vCPUs (AMD EPYC).", "r²SCAN single point (7 atoms, 72 k-points): 7 s on 4 vCPUs (AMD EPYC).", "r²SCAN single point (7 atoms, 528 k-points): 13 s on 16 vCPUs (AMD EPYC).", "r²SCAN single point with band energies (7 atoms, 288 k-points, bands at 714 k-points): 25 s on 16 vCPUs (AMD EPYC).", "Together these used 94 vCPU-minutes."]}}